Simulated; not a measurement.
{"formula": "Ti12Sn3Bi", "space_group": "Pmmm", "property": "orbital make-up of the electronic states", "method": {"name": "r²SCAN, with Löwdin's projections of the states", "program": "our DFT code", "known_error": "In our tests on 61 crystals, our DFT code and VASP agreed within 0.05 eV on a centre and 1 point on a share nine times in ten, but another choice of orbitals often changes a share by 10 to 60% of itself, and typically moves a centre by 0.1 eV, or by 0.3 for an early metal's d and 0.7 for a metal's p."}, "notes": ["Our DFT code projects the states on free atoms' orbitals, made orthogonal by Löwdin's method, and our own script averages over energy, so counts and shares are approximate.", "A shell's centre is the mean energy of the middle 80% of its filled states, over all its element's atoms, and its marks are the means around their 10% and 90% points. Its count includes its share of the bonds, so a formally empty shell has one too.", "Energies are from the Fermi level, and states are counted down to −17 eV. A shell may have gaps between its marks, so its centre is a mean and needn't be a level. Weight in a distant band can pull a mark far out, and the centre too.", "Densities of states are of both spins, and are converged to about 5%, except beside narrow peaks and in dips. Those at the Fermi level are averaged over about 0.1 eV, so beside a steep edge they take in its tail.", "The rest of the states lies in shells that aren't named, such as most elements' outer s, or in no orbital, as between the atoms. Most metals' empty p shells aren't projected on, so their neighbours' counts and shares take in part of that weight.", "These states are calculated without spin–orbit coupling, which would split Bi 6p and Sn 5p.", "The remaining notes are on the crystal's structure and ground state.", "r²SCAN can give a metal moments that are too large, or that the real one lacks, and can choose the wrong order."], "structure": {"cell": {"a": 5.281, "b": 5.282, "c": 10.566}, "sites": [["Ti", "2i", 0.2505, 0, 0], ["Ti", "2j", 0.2444, 0, 0.5], ["Ti", "2r", 0, 0.5, 0.1252], ["Ti", "2r", 0, 0.5, 0.3731], ["Ti", "4v", 0.5, 0.2477, 0.2468], ["Sn", "1f", 0.5, 0.5, 0], ["Sn", "2q", 0, 0, 0.2499], ["Bi", "1h", 0.5, 0.5, 0.5]], "relaxed_in": "r²SCAN", "starting_structure": "a calculated one from the Alexandria database"}, "values": {"filled_shells": {"Ti 3d": {"electrons_per_atom": 3.0, "centre_eV": -1.39, "lower_mark_eV": -3.5, "upper_mark_eV": -0.3}, "Sn 5s": {"electrons_per_atom": 1.4, "centre_eV": -8.39, "lower_mark_eV": -8.9, "upper_mark_eV": -6.3}, "Sn 5p": {"electrons_per_atom": 3.4, "centre_eV": -3.1, "lower_mark_eV": -4.7, "upper_mark_eV": -1.6}, "Bi 6s": {"electrons_per_atom": 1.6, "centre_eV": -12.22, "lower_mark_eV": -12.4, "upper_mark_eV": -10.3}, "Bi 6p": {"electrons_per_atom": 3.8, "centre_eV": -4.02, "lower_mark_eV": -5.2, "upper_mark_eV": -2.2}}, "states_at_the_fermi_level_per_eV_per_atom": 0.78, "mean_states_per_eV_per_atom_in_ranges_from_the_fermi_level": {"−1.5 to 0 eV": 1.04, "−0.3 to 0 eV": 0.72, "0 to 0.3 eV": 0.75, "0 to 1.5 eV": 1.01}, "shares_at_the_fermi_level_percent": {"Ti 3d": 87, "Sn 5p": 3, "Bi 6p": 1, "the rest": 8}, "states_at_the_fermi_level_per_eV_per_atom_of_its_element": {"Ti 3d": 0.9, "Sn 5s": 0.014, "Sn 5p": 0.12, "Bi 6s": 0.015, "Bi 6p": 0.11}}, "ground_state": {"method": "r²SCAN", "program": "our DFT code", "energy_above_hull_meV_per_atom": 2, "magnetic_order": "ferromagnetic"}, "notes_on_the_results": {"notes": ["Within 1.5 eV of the Fermi level the density of states, per eV and atom and averaged over about 0.1 eV, is highest (1.49) at +0.85 eV. Within 1.5 eV of the Fermi level it is lowest (0.66) at +0.30 eV."]}, "run_times": {"this_property": ["Our DFT code, r²SCAN single point with density of states (16 atoms, 196 k-points, 1,183-point k-mesh for the density of states, spin-polarised): 8.3 min on 16 vCPUs (Intel Xeon)."]}}